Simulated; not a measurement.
{"material": "amorphous SiO₂/largely crystalline HfO₂ with an oxide layer of 75% Be and 25% Ga", "family": "dipole layers between amorphous silica and largely crystalline hafnia", "design": {"dopant": "Ga", "codopant": "Be", "share": 75}, "added_cations_1e14_per_cm2": {"Be": 5.44, "Ga": 1.81}, "method": "Learned potentials made this structure. NEP89 quenched the two films, and PET-MAD relaxed them, and then, with every mass set to 25 u, melted the middle of the stack at 5000 K, held it at 3200 K for 4.5 ps, cooled it to 1400 K in 9 ps and then to 100 K, and relaxed it. r²SCAN at 500 eV (PAW, Γ point, dipole correction) then relaxed it for up to 12 steps, towards 0.12 eV/Å. Atoms tagged 0 stayed where the potentials put them, and those tagged 2 moved as one body. The undoped stacks' and crystalline oxides' values were calculated beforehand in the DFT code, with the same PAW files. A threshold shift is the vacuum step of a blank, which is the same stack with a layer of HfO₂, less this stack's.", "check_against_measurements": "This method missed its check: for six elements, differences between mean shifts were 0.32 V off, where 0.25 was allowed and predicting no change gives 0.44. That supports a large change's direction, and not its size. The other quantities are unchecked. No measured shift was compared for Be. No measured shift was compared for Ga.", "limits": "There is no silicon channel, gate metal or fixed charge, and the layer was put at the interface by hand. The potentials have no explicit long-range electrostatics. PET-MAD's energies favour large dipoles more than r²SCAN's do, so it probably exaggerates differences between layers. The slab's free faces can set its gap. The melt's height is fixed by an assumed volume for each oxide, which the added thickness mostly repeats.", "note": "This is one small glass. Its step scatters from glass to glass by 0.6 to 1.2 V, depending on the layer, so only the mean of many is a prediction. A state's shares are as the DFT code divides it among the atoms, and another division would give other shares.", "zero_of_the_shifts": "The blank only adds HfO₂ to HfO₂, which should shift nothing, yet its vacuum step lies 0.26 ± 0.05 V from that of the stack with no layer, for an unknown cause. So the zero of these shifts is unsure by about that much, and those from the blank were mostly more negative than the measured ones.", "threshold_shift_of_all_cells_V": {"mean": 0.144, "standard_error": 0.078, "cells": 127, "mean_from_the_stack_with_no_layer": 0.412}, "r2SCAN": {"vacuum_step_hafnia_less_silica_eV": -1.763, "slab_gap_eV": 3.806, "highest_filled_state_shares": {"Si": 0.04, "O": 0.94, "Hf": 0.01, "Be": 0.01, "Ga": 0.0}, "lowest_empty_state_shares": {"Si": 0.0, "O": 0.4, "Hf": 0.59, "Be": 0.0, "Ga": 0.01}, "threshold_shift_V": 0.367, "largest_force_left_eV_per_angstrom": 0.059, "dopants": {"Be": {"effective_coordination_number": 3.23, "oxygen_bond_angstrom": 1.589, "share_of_its_oxygens_on_Si": 0.29, "share_of_its_oxygens_on_Hf": 0.82}, "Ga": {"effective_coordination_number": 3.45, "oxygen_bond_angstrom": 1.815, "share_of_its_oxygens_on_Si": 0.29, "share_of_its_oxygens_on_Hf": 0.86}}, "Si_O_Si_bridges": 40, "oxygens_on_one_Si": 16, "O_O_bonds": 0}, "structure_from_the_learned_potentials": {"cell_angstrom": [10.5, 10.5, 28.0], "elements": "Si O O Si O O O O O O O O O O Si O O O O Si O Si O Si O O O Si O O Si O Si Si O O O O O Si O O Si Si Si Si Si O O O O O O Si Si O O O Si Si Si Si O O O O O O Si Si O O O O Hf O O Hf Hf O O Hf O O O O O Hf Hf O O Hf Hf O O Hf O O O O O Hf O O O Hf Hf Hf O O Hf O O O Hf O O O O O O O O Hf O Hf Hf Hf Hf O O O O O O O O Hf Hf Hf Hf O O O Be O O O O O O Be Be Ga O O O Be Be Be Ga", "tags": "10011111001101001000000010101101100110010001010000011001001111001111100122122122222111111222112121112121222112121222112211221121211122121222111111111111111111111", "positions_angstrom": [[4.759, 5.272, 9.924], [6.033, 1.217, 6.46], [3.886, 8.082, 8.776], [3.401, 3.014, 11.245], [2.271, 9.277, 14.226], [1.455, 6.419, 11.792], [9.782, 0.876, 10.04], [9.538, 5.05, 13.214], [4.447, 2.524, 8.186], [1.002, 2.716, 5.423], [3.839, 2.458, 12.674], [5.998, 7.527, 13.197], [8.086, 0.843, 8.145], [1.423, 8.088, 9.894], [3.244, 1.565, 8.716], [6.092, 9.52, 7.992], [3.161, 5.704, 9.891], [9.304, 9.105, 8.194], [6.905, 5.936, 6.188], [1.547, 9.244, 6.027], [5.449, 5.414, 8.439], [9.769, 4.477, 8.655], [0.288, 3.91, 7.555], [2.596, 6.413, 6.15], [8.569, 4.546, 15.562], [10.462, 9.365, 5.748], [7.912, 9.658, 10.344], [6.982, 0.121, 7.162], [4.171, 5.468, 13.04], [4.649, 3.759, 10.536], [2.14, 1.703, 6.038], [7.514, 1.744, 11.135], [5.658, 6.038, 12.674], [4.805, 9.402, 8.963], [7.857, 9.764, 6.094], [8.978, 3.372, 9.518], [10.061, 9.855, 14.667], [8.753, 5.523, 7.965], [1.642, 5.239, 5.552], [4.497, 2.13, 14.112], [5.622, 3.816, 6.287], [9.032, 7.354, 6.131], [8.516, 5.862, 6.401], [3.84, 9.945, 14.183], [4.952, 2.414, 6.636], [0.853, 9.968, 13.64], [9.152, 8.893, 6.559], [4.192, 6.049, 6.13], [2.104, 0.169, 5.486], [2.278, 7.878, 5.445], [9.487, 4.816, 5.54], [2.885, 1.856, 10.25], [9.585, 7.423, 11.107], [5.515, 5.344, 6.803], [2.284, 7.912, 8.527], [5.339, 9.787, 10.434], [2.138, 6.531, 7.705], [2.01, 1.713, 7.674], [8.85, 10.355, 9.179], [0.664, 7.725, 11.273], [1.747, 5.3, 10.617], [9.044, 2.246, 10.738], [3.814, 0.082, 8.554], [1.738, 9.137, 7.63], [0.417, 5.162, 9.707], [1.188, 0.983, 13.415], [5.672, 6.066, 11.015], [0.526, 9.058, 12.285], [8.301, 5.355, 14.148], [0.465, 4.179, 5.965], [3.65, 2.209, 5.688], [4.448, 8.826, 15.196], [7.278, 10.031, 22.511], [2.03, 3.02, 22.528], [9.779, 6.669, 16.458], [2.03, 10.024, 22.516], [4.474, 6.517, 22.577], [2.709, 7.72, 15.875], [5.903, 3.02, 21.037], [9.718, 3.024, 22.574], [7.278, 3.027, 22.504], [0.658, 10.025, 21.044], [9.719, 6.527, 22.568], [5.964, 2.969, 18.915], [8.406, 3.222, 18.02], [8.963, 0.886, 17.446], [3.45, 4.59, 17.753], [1.606, 4.778, 18.399], [7.194, 4.827, 18.391], [2.03, 6.527, 22.527], [4.474, 3.015, 22.572], [0.66, 3.026, 21.053], [9.422, 2.782, 16.297], [7.956, 9.877, 12.942], [10.043, 4.774, 20.759], [7.247, 8.121, 18.346], [2.066, 8.272, 20.564], [3.671, 0.914, 14.847], [3.372, 1.703, 17.829], [8.934, 8.638, 17.282], [7.314, 8.274, 20.559], [2.72, 4.947, 14.286], [10.041, 8.276, 20.753], [1.571, 6.45, 14.728], [2.069, 4.777, 20.571], [8.572, 8.275, 22.141], [3.322, 1.267, 22.15], [7.268, 1.346, 18.366], [6.503, 10.008, 18.818], [7.316, 4.782, 20.555], [4.694, 2.934, 17.173], [4.473, 10.017, 22.575], [0.901, 10.284, 18.604], [9.719, 10.025, 22.567], [8.569, 1.275, 22.138], [7.313, 1.275, 20.553], [8.532, 6.283, 17.986], [6.136, 6.517, 19.024], [10.042, 1.278, 20.754], [4.786, 1.268, 20.753], [7.247, 10.14, 15.251], [6.036, 1.727, 13.903], [4.792, 4.771, 20.762], [3.322, 8.267, 22.15], [3.823, 6.052, 15.699], [6.572, 8.321, 14.948], [8.57, 4.774, 22.142], [10.336, 10.032, 16.858], [5.904, 10.021, 21.042], [0.343, 4.958, 16.885], [9.9, 2.763, 11.961], [8.502, 1.684, 14.903], [2.066, 1.28, 20.565], [4.79, 8.268, 20.759], [1.017, 6.619, 18.994], [7.28, 6.526, 22.521], [0.732, 8.163, 16.473], [0.66, 6.525, 21.05], [5.909, 6.521, 21.047], [3.325, 4.768, 22.155], [6.408, 0.228, 11.796], [0.907, 2.963, 18.911], [0.59, 1.598, 16.033], [6.254, 1.724, 16.621], [8.569, 0.091, 14.407], [3.051, 7.726, 17.805], [1.116, 3.533, 14.124], [2.12, 3.988, 11.504], [8.381, 6.94, 14.835], [5.808, 4.749, 16.978], [6.264, 7.694, 16.728], [2.127, 7.746, 18.979], [1.111, 2.015, 14.543], [1.856, 1.359, 18.651], [4.088, 3.352, 15.143], [4.748, 10.11, 12.901], [6.852, 5.152, 13.405], [4.487, 5.558, 16.978], [10.364, 3.77, 13.008], [6.915, 1.279, 15.186], [8.805, 8.87, 11.731]]}, "structure_after_r2SCAN": {"cell_angstrom": [10.5, 10.5, 28.0], "elements": "Si O O Si O O O O O O O O O O Si O O O O Si O Si O Si O O O Si O O Si O Si Si O O O O O Si O O Si Si Si Si Si O O O O O O Si Si O O O Si Si Si Si O O O O O O Si Si O O O O Hf O O Hf Hf O O Hf O O O O O Hf Hf O O Hf Hf O O Hf O O O O O Hf O O O Hf Hf Hf O O Hf O O O Hf O O O O O O O O Hf O Hf Hf Hf Hf O O O O O O O O Hf Hf Hf Hf O O O Be O O O O O O Be Be Ga O O O Be Be Be Ga", "tags": "10011111001101001000000010101101100110010001010000011001001111001111100122122122222111111222112121112121222112121222112211221121211122121222111111111111111111111", "positions_angstrom": [[4.775, 5.166, 9.904], [6.033, 1.217, 6.46], [3.886, 8.082, 8.776], [3.418, 2.926, 11.24], [2.274, 8.999, 14.139], [1.474, 6.353, 11.782], [9.809, 0.838, 9.998], [9.62, 4.839, 13.26], [4.447, 2.524, 8.186], [1.002, 2.716, 5.423], [3.888, 2.188, 12.572], [6.082, 7.27, 13.142], [8.086, 0.843, 8.145], [1.406, 8.024, 9.873], [3.244, 1.565, 8.716], [6.092, 9.52, 7.992], [3.175, 5.586, 9.89], [9.304, 9.105, 8.194], [6.905, 5.936, 6.188], [1.547, 9.244, 6.027], [5.449, 5.414, 8.439], [9.769, 4.477, 8.655], [0.288, 3.91, 7.555], [2.596, 6.413, 6.15], [8.507, 4.232, 15.513], [10.462, 9.365, 5.748], [7.915, 9.61, 10.31], [6.982, 0.121, 7.162], [4.248, 5.222, 12.975], [4.67, 3.648, 10.523], [2.14, 1.703, 6.038], [7.558, 1.69, 11.121], [5.723, 5.793, 12.609], [4.805, 9.402, 8.963], [7.857, 9.764, 6.094], [8.988, 3.353, 9.511], [10.082, 9.588, 14.604], [8.753, 5.523, 7.965], [1.642, 5.239, 5.552], [4.524, 1.827, 14.008], [5.622, 3.816, 6.287], [9.032, 7.354, 6.131], [8.516, 5.862, 6.401], [3.859, 9.634, 14.106], [4.952, 2.414, 6.636], [0.868, 9.736, 13.58], [9.152, 8.893, 6.559], [4.192, 6.049, 6.13], [2.104, 0.169, 5.486], [2.278, 7.878, 5.445], [9.487, 4.816, 5.54], [2.789, 1.867, 10.214], [9.558, 7.256, 11.022], [5.515, 5.344, 6.803], [2.284, 7.912, 8.527], [5.344, 9.82, 10.42], [2.138, 6.531, 7.705], [2.01, 1.713, 7.674], [8.847, 10.343, 9.165], [0.629, 7.595, 11.212], [1.775, 5.211, 10.647], [9.079, 2.194, 10.7], [3.814, 0.082, 8.554], [1.738, 9.137, 7.63], [0.448, 5.083, 9.736], [1.228, 0.743, 13.378], [5.736, 5.917, 10.968], [0.469, 8.909, 12.216], [8.31, 5.078, 14.11], [0.465, 4.179, 5.965], [3.65, 2.209, 5.688], [4.444, 8.527, 15.14], [7.233, 9.611, 22.352], [1.985, 2.6, 22.37], [9.779, 6.302, 16.38], [1.986, 9.605, 22.358], [4.429, 6.097, 22.419], [2.717, 7.392, 15.788], [5.858, 2.6, 20.878], [9.673, 2.604, 22.416], [7.233, 2.607, 22.346], [0.613, 9.605, 20.886], [9.674, 6.107, 22.41], [5.921, 2.568, 18.77], [8.384, 2.831, 17.938], [8.964, 0.51, 17.376], [3.406, 4.213, 17.582], [1.58, 4.359, 18.256], [7.17, 4.44, 18.234], [1.985, 6.107, 22.368], [4.429, 2.595, 22.414], [0.615, 2.606, 20.895], [9.487, 2.511, 16.269], [7.991, 9.721, 12.876], [9.998, 4.355, 20.6], [7.218, 7.713, 18.221], [2.021, 7.853, 20.406], [3.712, 0.616, 14.758], [3.359, 1.298, 17.71], [8.914, 8.248, 17.18], [7.27, 7.854, 20.401], [2.764, 4.638, 14.177], [9.996, 7.856, 20.594], [1.582, 6.082, 14.686], [2.024, 4.357, 20.413], [8.528, 7.855, 21.983], [3.277, 0.848, 21.991], [7.239, 0.938, 18.215], [6.47, 9.606, 18.669], [7.271, 4.363, 20.397], [4.665, 2.549, 17.056], [4.428, 9.597, 22.416], [0.885, 9.857, 18.496], [9.674, 9.605, 22.409], [8.524, 0.855, 21.98], [7.268, 0.856, 20.394], [8.51, 5.91, 17.898], [6.082, 6.102, 18.871], [9.997, 0.858, 20.596], [4.742, 0.848, 20.595], [7.298, 9.861, 15.198], [6.074, 1.432, 13.772], [4.747, 4.351, 20.603], [3.277, 7.847, 21.992], [3.861, 5.746, 15.587], [6.574, 8.066, 14.882], [8.525, 4.355, 21.983], [10.3, 9.646, 16.762], [5.859, 9.601, 20.884], [0.248, 4.468, 16.79], [9.984, 2.638, 11.913], [8.544, 1.412, 14.847], [2.021, 0.86, 20.406], [4.745, 7.849, 20.601], [0.968, 6.206, 18.814], [7.235, 6.106, 22.362], [0.72, 7.804, 16.362], [0.616, 6.106, 20.891], [5.864, 6.101, 20.889], [3.28, 4.348, 21.996], [6.453, 0.178, 11.808], [0.866, 2.546, 18.758], [0.636, 1.281, 16.012], [6.236, 1.378, 16.482], [8.606, -0.166, 14.342], [3.036, 7.38, 17.707], [1.135, 3.242, 14.134], [2.192, 3.949, 11.626], [8.373, 6.646, 14.809], [5.785, 4.354, 16.835], [6.236, 7.328, 16.608], [2.067, 7.356, 18.837], [1.143, 1.728, 14.535], [1.818, 0.947, 18.482], [4.109, 3.04, 15.028], [4.816, 9.788, 12.868], [6.906, 4.87, 13.297], [4.486, 5.182, 16.842], [10.427, 3.557, 13.021], [6.97, 0.994, 15.096], [8.765, 8.702, 11.631]]}, "run_times": ["melt and quench of 2 cells with the learned potential PET-MAD, 64 runs (161 atoms): 1,880 to 5,848 s each on 4 vCPUs (AMD EPYC, Intel Xeon).", "r²SCAN relaxation, 127 runs (161 atoms): 128 to 845 s each on 16 vCPUs (AMD EPYC, Intel Xeon).", "HSE06 single point, 4 runs (161 atoms): 317 to 617 s each on 16 vCPUs (AMD EPYC)."]}